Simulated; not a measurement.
{"series": "Scattering at CoSi2(111), ending in Si that lies 0.77 Å above the next layer, of Co, with about 8 annealed adsorbed atoms on each nm²", "what_changes": "the element", "about": "These values are gathered from the members' own records, and the series may have further members that aren't given here. A pair of members is compared in the methods that have both. The methods disagree on it if two put it in opposite orders, each by more than any stated margin, and it's otherwise too close to tell if one is within that margin. Signs are counted likewise. A percentage is null where the mean size is within the margin. Agreement between methods doesn't show that they're right.", "quantities": [{"quantity": "drift_lost", "methods_and_checks": ["Plane-wave PAW DFT in the DFT code gave the probabilities with which the face reflects each Bloch state at the Fermi level of a half-infinite crystal into each other one. Boltzmann's equation then gave what that costs a current along the face, with the crystal's own band velocities and one mean free path for all states. Nothing is fitted. Structures were relaxed in r²SCAN (with rVV10 under a sheet), in cells about 1 nm wide, but for steps and ordered layers. A learned potential first relaxed any defects and roughness, and annealed or melted any cover that was laid at random, which may have ordered. All methods share those structures. Faces and their endings were chosen by their geometry, and not by their energies. drift_lost is 0 for a face that keeps every electron's velocity along it, and 1 for a diffuse one, and it passes 1 where electrons are turned back. One minus it is the specularity that gives a thick film the same resistivity under Fuchs' boundary condition on this crystal's own Fermi surface. That isn't the one that the free-electron formula would fit, nor the share that keeps its wavevector. The added resistivity times the thickness is for one such face on a film that is much thicker than the mean free path, and doesn't depend on that path. Both are means over the current's directions in the face, unless one is named. A point defect's cross-section is the rise in drift_lost over the flat bare face's, times the area for each defect. The atoms are frozen. Left out are roughness on scales beyond the cell, any conduction by surface states or by a covering layer itself, collisions while an electron lingers at the face, and a thin film's own quantised bands. This method missed its lab check. The main method differed from 14 measured rises in resistivity of thin single-crystal films, of 6 elemental metals, by a factor of 1.8 on average (all too low), with a guessed roughness or cover and the other face diffuse. In the one magnet it was over fourfold too low. It differed from 12 measured effects of covering or roughening a face by a factor of 2.0 on average, and on differences between one metal's covers did hardly better than predicting none. Nearly all of those measurements are from one laboratory. No compound has a firm check. Earlier calculations of scattering at faces missed too. For adsorbates in eight small cells, a cutoff of 570 eV, a thicker slab and a denser self-consistent mesh each moved drift_lost by at most 1.5%, four times the summed k-points by at most 3% (but one bare face's by 7%), and a deeper and finer relaxation by at most 6%. Cells 1.5 times as wide moved it by at most 3% for four rough faces and by +13% for an oxidised one, and raised four lone adsorbates' cross-sections by 0 to 23%. A smearing of 0.2 eV can itself change a face's reflections. Quantum wave packets, in tight-binding models fitted to DFT, were run on wide unrelaxed films 4 to 10 nm thick, with a lifetime of 15 fs. Their rise over the bulk's resistivity was the following multiple of this model's for the same finite film: 1.07 to 1.4 for rough Cu(111) and Cu(100), 1.4 to 1.6 for rough Rh(111), 1.6 to 2.4 for rough Mo(100), 0.8 to 0.9 for flat Cu(111), 1.2 to 1.3 for flat Rh(111), and 1.6 to 1.9 for flat Mo(100). On flat Cu(100) they gave a rise of 2 to 4%, where this model gives under 0.5%."], "members": [{"member": "flat and bare", "r²SCAN": 0.314, "PBEsol": 0.334, "LAK": 0.298}, {"member": "about 8 C atoms on each nm², laid at random and annealed", "note": "Its two samples' drift_lost differs by 0.08.", "r²SCAN": 0.798, "PBEsol": 0.805, "LAK": 0.792}, {"member": "about 8 F atoms on each nm², laid at random and annealed", "note": "Its two samples' drift_lost differs by 0.38.", "r²SCAN": 0.629, "PBEsol": 0.648, "LAK": 0.613}, {"member": "about 8 H atoms on each nm², laid at random and annealed", "note": "Its two samples' drift_lost differs by 0.12.", "r²SCAN": 0.567, "PBEsol": 0.58, "LAK": 0.557}, {"member": "about 8 N atoms on each nm², laid at random and annealed", "note": "Of the 12 atoms that were laid on each sample, only 10 and 10 stayed.", "r²SCAN": 0.707, "PBEsol": 0.722, "LAK": 0.693}, {"member": "about 8 O atoms on each nm², laid at random and annealed"}]}]}